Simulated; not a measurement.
{"formula": "HfPt5P", "space_group": "P4/mmm", "property": "electric field gradients and quadrupole couplings", "method": {"name": "r²SCAN", "program": "dft", "known_error": "In our tests on 74 crystals, 83 quadrupole couplings of various elements lay typically 10% from the measured ones, and within 25% four times in five, though small ones can be far off."}, "notes": ["The gradients are for atoms at rest. Vzz is the tensor's principal value of largest size. A coupling is the size of eQVzz/h, for the isotope's tabulated quadrupole moment Q (Stone, IAEA, INDC(NDS)-0833, 2021). A site's number counts its element's sites in the structure's order.", "Spin–orbit coupling is left out, which can move the gradients at and beside Hf and Pt. In our tests it moved some heavy elements' by next to nothing, and Bi's in Bi₂Se₃ by over half."], "caution": "Some of these results are doubtful; see the notes after them.", "values": {"sites": {"Hf": {"Vzz_1e21_V_per_m2": -0.67, "asymmetry": 0.0, "Vzz_axis": "along c", "isotope": "177Hf", "quadrupole_coupling_size_MHz": 54.9, "highest_NQR_line_MHz": 11.8}, "Pt1": {"Vzz_1e21_V_per_m2": null}, "Pt2": {"Vzz_1e21_V_per_m2": null}, "P": {"Vzz_1e21_V_per_m2": 2.54, "asymmetry": 0.0}}}, "structure": {"cell": {"a": 3.992, "c": 6.939}, "sites": [["Hf", "1a", 0, 0, 0], ["Pt", "1c", 0.5, 0.5, 0], ["Pt", "4i", 0, 0.5, 0.2919], ["P", "1d", 0.5, 0.5, 0.5]], "relaxed_in": "r²SCAN", "starting_structure": "a calculated one from the Alexandria database"}, "ground_state": {"method": "r²SCAN", "program": "dft", "energy_above_hull_meV_per_atom": 2, "magnetic_order": "none"}, "notes_on_the_results": {"notes": ["In 10²¹ V/m², Vzz comes out as −5.49 (asymmetry 0.00) at Pt1 and +3.54 (asymmetry 0.82) at Pt2. That isn't given as a value, since it's what is left of large parts that cancel, on which our codes have disagreed.", "At P, a coarser mesh of k-points may change the gradient by up to a quarter, or by 0.04 × 10²¹ V/m² where it is small.", "Where the asymmetry is near 1, Vzz's sign and axis say little."]}, "run_times": {"this_property": ["r²SCAN single point with electric field gradients (7 atoms, 3,584 k-points): 15 s on 16 vCPUs (AMD EPYC).", "r²SCAN single point with electric field gradients (7 atoms, 1,690 k-points): 29 s on 4 vCPUs (AMD EPYC).", "Together these used 5.9 vCPU-minutes."]}}